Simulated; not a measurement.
{"formula": "ScZr5N6", "space_group": "C2/m", "property": "surface energy and work function", "of": {"face": "(1 3 1)", "termination": "ScZr5N6, with ScZr5N6 at 2.28 Å beneath it as cut"}, "method": {"name": "r²SCAN on a slab", "program": "dft", "known_error": "In our r²SCAN tests, work functions were 0.2 eV too low on average and up to 0.7 (37 faces of 16 crystals), and five elements' mean surface energies within 21% of measurement; compounds' are untested."}, "notes": ["The surface stress is rough: in our test on one face of a metal, it went from 0.8 to 1.9 N/m with the mesh and the thickness.", "The cut breaks 25.5 Zr–Zr (3.19 to 3.25 Å), 16.0 Zr–N (2.27 to 2.32 Å), 12.8 Sc–Zr (3.22 to 3.23 Å) and 3.2 Sc–N (2.27 Å) bonds per nm², for the two new faces together.", "The slab is bare and stoichiometric. A learned potential (PET-OMat) chose its cut and starting positions, from which r²SCAN relaxed it. A reconstruction may have been missed, and no other thickness was tried."], "structure": {"cell": {"a": 5.598, "b": 9.694, "c": 5.598, "beta": 109.49}, "sites": [["Sc", "2a", 0, 0, 0], ["Zr", "2d", 0, 0.5, 0.5], ["Zr", "4g", 0, 0.3335, 0], ["Zr", "4h", 0, 0.1645, 0.5], ["N", "4i", 0.2472, 0, 0.754], ["N", "8j", 0.2478, 0.1652, 0.2492]], "relaxed_in": "r²SCAN", "starting_structure": "a calculated one from the Alexandria database", "slab": {"atoms": 60, "thickness_A": 11.4, "surface_cell": {"a": 7.23, "b": 9.14, "gamma": 108.4}}}, "values": {"surface_energy_J_per_m2": 1.59, "work_function_eV": 2.02, "tensile_surface_stress_averaged_over_directions_N_per_m": 3.7, "outer_atoms_move_out_from_slab_middle_A": {"Zr": -0.11, "N": 0.04, "Sc": -0.06}}, "ground_state": {"method": "r²SCAN", "program": "dft", "energy_above_hull_meV_per_atom": 7, "magnetic_order": "none"}, "run_times": {"this_property": ["The learned potential PET-OMat, first guess at the structure, which DFT may not use (12 atoms): 10 s on 4 vCPUs (Intel Xeon).", "The learned potential PET-OMat, screening and relaxations of candidate slabs, 3 runs (at most 112 atoms): from 20 s (1 face) to 3.5 min (17 faces) on 16 vCPUs, summing to 4.8 min.", "r²SCAN relaxation in a fixed cell, 2 runs (cell with vacuum, 6 steps): 62 s (60 atoms, 20 k-points) and 63 s (48 atoms, 28 k-points) on 16 vCPUs.", "r²SCAN relaxation in a fixed cell (60 atoms, 24 k-points, cell with vacuum, 5 steps): 5 s on one H100 GPU.", "r²SCAN single point, 3 runs: from 74 s (60 atoms, 48 k-points, cell with vacuum) to 2.1 min (24 atoms, 780 k-points) on 16 vCPUs, summing to 4.7 min.", "r²SCAN single point, 3 runs: from 2.7 min (12 atoms, 1,392 k-points) to 8.4 min (12 atoms, 1,566 k-points) on 4 vCPUs, summing to 18 min.", "Together these used 4.3 vCPU-hours and 5 s of an H100.", "These runs were for 3 cuts of its faces together."]}}